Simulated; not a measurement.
{"formula": "RhIrZn2", "space_group": "Cm", "property": "Mössbauer parameters", "of": {"nucleus": "193Ir"}, "method": {"name": "r²SCAN", "program": "dft", "known_error": "These runs use's own PAW data, which differ from the ground state's."}, "notes": ["Spin–orbit coupling is left out, which can move the gradients at and beside Ir. In our tests it moved some heavy elements' by next to nothing, and Bi's in Bi₂Se₃ by over half."], "structure": {"cell": {"a": 9.59, "b": 2.778, "c": 4.475, "beta": 113.09}, "sites": [["Rh", "2a", 0, 0, 0], ["Ir", "2a", 0.2659, 0, 0.5927], ["Zn", "2a", 0.5175, 0, 0.5057], ["Zn", "2a", 0.7493, 0, 0.0873]], "relaxed_in": "r²SCAN", "starting_structure": "a calculated one from the Alexandria database"}, "values": {"sites": {"Ir": {"isomer_shift_mm_per_s": -0.14, "quadrupole_splitting_mm_per_s": -0.71, "Vzz_1e21_V_per_m2": -4.35, "asymmetry": 0.63, "Vzz_axis": "along b (towards a neighbouring Ir)"}}}, "ground_state": {"method": "r²SCAN", "program": "dft", "energy_above_hull_meV_per_atom": 43, "magnetic_order": "none"}, "notes_on_the_results": {"notes": ["The parameters are for atoms at rest. Velocities are for the γ ray of 73 keV. The splitting has the sign of eQVzz, for the ground level's tabulated quadrupole moment Q of +751 mb (Stone, IAEA, INDC(NDS)-0833, 2021).", "By Löwdin's projections in the DFT code, Ir's d orbitals hold 8.31 electrons, and dxy + dx²−y² − (dxz + dyz)/2 − dz² is +0.23, with z along the axis of Vzz. These counts move charge from anions to cations, so they compare only between sites with like neighbours, and to about 0.03 electron. A positive imbalance makes Vzz more positive, but uneven p orbitals, which aren't counted, often outweigh it.", "The isomer shift is against Ir metal, from the density at the nucleus by a straight line that is fitted to the measured shifts of 7 sites. So few sites make the known error itself unsure, and five of them are complex ions, which we calculated in salts of our own choice."]}, "run_times": {"this_property": ["r²SCAN single point with electric field gradients (4 atoms, 20,328 k-points): 71 s on 16 vCPUs (Intel Xeon).", "r²SCAN single point with electric field gradients on a coarser k-mesh as a check (4 atoms, 7,680 k-points): 4.0 min on 4 vCPUs (Intel Xeon).", "r²SCAN single point (4 atoms, 4,096 k-points): 21 s on 16 vCPUs (AMD EPYC).", "Together these used 40 vCPU-minutes."]}}